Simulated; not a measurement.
{"formula": "CsAuPuSe3", "space_group": "Cmcm", "property": "band gap", "method": {"name": "HSE06, without phonons or spin–orbit coupling", "program": "dft", "known_error": "We have no test on such magnets, and in our tests on four magnetic dioxides of actinides HSE06 missed the measured gap by 0.3 eV on average."}, "notes": ["Whether the gap is direct is judged in the zone of the magnetic cell, which is twice as large as the crystal's primitive cell and folds its bands.", "Spin–orbit coupling, which is left out, splits a partly filled f shell, and may change this gap markedly.", "The remaining notes are on the crystal's structure and ground state.", "A partly filled 5f shell has several states in r²SCAN, and a calculation can end in one that is up to 0.1 eV per atom above the lowest, with another gap and another ranking of the magnetic orders.", "r²SCAN puts the filled 5f levels of plutonium too high and the empty ones too low, so the real gap may be much wider than r²SCAN's.", "r²SCAN+rVV10 can choose the wrong magnetic order, or give one to a crystal that really has none."], "caution": "The crystal's structure or ground state is in some doubt; see the notes after the results.", "values": {"band_gap_eV": 0.55, "gap_type": "indirect", "least_direct_gap_eV": 0.9, "band_gap_with_spin_orbit_eV": null}, "structure": {"cell": {"a": 4.221, "b": 15.637, "c": 10.742}, "sites": [["Cs", "4c", 0, 0.2536, 0.25], ["Au", "4c", 0, 0.546, 0.25], ["Pu", "4a", 0, 0, 0], ["Se", "4c", 0, 0.9403, 0.25], ["Se", "8f", 0, 0.3796, 0.5395]], "relaxed_in": "r²SCAN+rVV10", "starting_structure": "a calculated one from the Alexandria database"}, "ground_state": {"method": "r²SCAN+rVV10", "program": "dft", "energy_above_hull_meV_per_atom": 0, "band_gap_eV": 0.18, "band_gap_with_spin_orbit_eV": 0.15, "magnetic_order": "antiferromagnetic", "kind_of_order_is_decided_in_this_method": false}, "notes_on_the_results": {"notes": ["HSE06 with spin–orbit coupling isn't set up here for magnets. The change that the coupling makes in r²SCAN+rVV10 would leave a gap of 0.52 eV, but what it does to this partly filled shell there needn't hold in HSE06.", "The remaining notes are on the crystal's structure and ground state.", "The ground state's moments on plutonium are the spins alone, without the orbital moments that spin–orbit coupling brings. The real moments on plutonium, and their order, may be quite different, or they may vanish.", "The magnetic order is undecided, since the lowest states are too close to rank with confidence.", "The ground state's band edges weren't searched for again with spin–orbit coupling, so its gap with that may be too wide.", "A run with spin–orbit coupling can settle in several states, so it was started both afresh and from the saved density of a run without the coupling. The start from the density gives the values with the coupling, since it ended 12 meV per Pu atom below the fresh start, which had a gap of 0.25 eV. The run without the coupling on the same k-mesh was started from the saved density too, since a fresh one doesn't reliably find the ground state. These starts can't rule out a still lower state. Each run that read the density was on the DFT code, and its time includes a repeat of the run that saved it."]}, "run_times": {"this_property": ["HSE06 single point with band energies, 5 runs (24 atoms, 12 k-points, spin-polarised): from 24 min (bands at 6 k-points) to 53 min (bands at 14 k-points) on 32 vCPUs (Intel Xeon), summing to 3.0 h.", "PBEsol+U single point, 2 runs (24 atoms, 6 k-points, spin-polarised): 40 s to 6.7 min each on 4 vCPUs (Intel Xeon).", "PBEsol+U search for the lowest filling of the orbitals (24 atoms, 6 k-points, spin-polarised, light settings): 4.4 min on 4 vCPUs (Intel Xeon).", "Together these used 98 vCPU-hours."]}}